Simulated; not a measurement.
{"title": "Selective deposition: the packing of a layer of AcOH [acetic acid] on amorphous MoO₃ with 4.1 OH per nm² (a model of molybdenum's native oxide)", "series": [{"series": "Selective deposition: a layer of AcOH [acetic acid] on each surface", "what_changes": "the surface"}, {"series": "Selective deposition: a layer of each inhibitor on amorphous MoO₃ with 4.1 OH per nm² (a model of molybdenum's native oxide)", "what_changes": "the inhibitor"}], "layer": "a layer of C₂H₃O₂ from AcOH, held by O–Mo and C–Mo bonds, in place of some of the face's OH", "equation": "AcOH + OH* → C₂H₃O₂* + H₂O", "notation": "A star marks what is bound to the surface.", "method": {"slab": "The slab is a free film of fixed area, which a learned potential quenched from the melt, gave three split water molecules on top, and annealed. r²SCAN+rVV10 then relaxed it, and found no lower form in three anneals of 2 ps from 600 K. Its lower part is held, and its back is bare. For this record DFT relaxed all but the 43 held atoms of the slab's 105 (Mo₂₄H₆O₇₅), in a periodic cell of 13.00 by 13.00 Å at 120° (1.46 nm²) that is 30 Å high.", "dft": "Plane-wave PAW DFT, with a cutoff of 540 eV (around which the plane waves fade out), the Γ point alone, Gaussian smearing of 0.01 eV and a dipole correction. Each gas is one molecule in a box, at the same cutoff. Structures were converged on r²SCAN+rVV10's own forces, nearly always to 0.04 eV/Å, and to 0.1 unless a doubt says otherwise, by our optimiser, in which a learned potential only chooses the next point. Each energy is then a single point with a search for lower electronic states, magnetic ones included. The values in HSE06-D3(BJ), optB88-vdW, rev-vdW-DF2 and ωB97M-V are such single points on r²SCAN+rVV10's structures, and not those methods' own minima or saddles.", "form": "Its form is the product of a first reaction on the clean face: condensation of its O–H with the face's O–H group.", "search": "Molecules were added one at a time, from 477 starts in all, which the potential PET-MAD (PET-MAD-S 1.6, learned from r²SCAN without spin), with D3(BJ) added, relaxed and ranked. In that search each took the lowest site that was left, and the earlier ones kept theirs, though DFT may have preferred other sites at each coverage. The best were also annealed from 450 K with a second learned potential. At each listed coverage DFT took a few steps from the best few of each search, and relaxed the lowest. A lower packing may exist."}, "known_errors": ["This method's transition states missed our check against measurements: r²SCAN+rVV10 put 18 of 19, mostly of small molecules on silicon and metals, lower against the gas than experiments do, and was off by 0.38 eV on average (76% of their mean size, or 3.7 decades in a rate at 250 °C), and rev-vdW-DF2 by 0.30 eV (59%). A second check judged r²SCAN+rVV10's mean errors by pass marks that we fixed beforehand. Its measurements are mostly of small molecules, and its desorptions mostly of weakly bound ones, near 200 K. The 55 free-energy barriers to desorption from metals were 22% off, mostly too high, which passes, but is no better than guessing one value for all (rev-vdW-DF2 was 30% off, mostly too low, and misses). Without Au and Ag r²SCAN+rVV10's error is 32%, which would miss. The 31 on bare oxides and graphite were 18% off, which passes (rev-vdW-DF2 was 29% off, and misses). The 20 prefactors of desorption were 1.5 decades off, mostly too high, which only just passes, but is no better than guessing one value for all. The 16 free-energy barriers to a first reaction on metals were 26% off, mostly too low, which misses (rev-vdW-DF2 was 26% off, mostly too low, and misses). The 14 free-energy barriers to a layer's decomposition on metals were 51% off, mostly too high, which misses, and is no better than guessing one value for all (rev-vdW-DF2 was 50% off, and misses). The worst was four times too high, in a perfect layer that left its fragments no free site, and 3 more layers gave no value. The 10 chances that a precursor reacts at a collision were 4.2 decades off, too high in 8, which misses, and is no better than guessing one value for all (rev-vdW-DF2 was 4.0 decades off, too high in 8, and misses). About half of those references are our estimates from the dose that saturates a face, whereas the calculation is for its best site. The 12 chances that H₂ or CH₄ reacts at a collision with a metal were 1.6 decades off, too high in 12, which passes (rev-vdW-DF2 was 1.0 decades off, too high in 10, and passes). The 43 full layers' densities were 27% off, which misses. On metals the outcome was right for 42 of 43 molecules that react on heating, and 18 of 27 that leave whole, which misses. Another 5 of its slowest cases hadn't ended. No rate was checked for a precursor of Mo, Ru or Hf, on a native oxide, or for any precursor on a layer.", "Of 30 random early layers that were searched again, twice as hard and from another seed, 28 (nine on conductors) were compared in r²SCAN+rVV10, as the other two had since been given another form. The full layer's count changed in 10 (36%), by one molecule in seven and by two in three, so its density is rough. At the same coverage the mean energy of adding moved by 0.05 eV on average (4% of its mean size), either way. The first molecule's moved by over 0.1 eV in five, and by 0.69 eV (32%) at most.", "This is one patch of 1.5 nm² of one glass, whose sites differ from each other and from other patches'. It has a hollow about 5 Å deep. All of its Mo is Mo(VI), where a real native oxide has lower oxides and the metal beneath it, which can take or give electrons.", "Every molecule takes one form, that of the first on the clean face, and counts only if it lies about as close to the face as that. Later reactions, such as further bonds to the face or cross-links, are left out, as are the barriers to adding each molecule. The cell holds a whole number of molecules, so the density comes in steps of 0.68 per nm². A real layer has disorder and gaps that so small a cell can't show.", "Energies are electronic ones, extrapolated to no smearing, with no zero-point, thermal or entropy terms and no spin–orbit coupling. They hold for this slab and coverage, and the slab's size wasn't varied for this case.", "These are calculated steps on ideal slabs, and no forecast of whether or where a film grows, even where the methods agree. A rule that we built on such steps called 22 of 50 published cases of selective deposition rightly (44%), where always saying “no selectivity” gets 25."], "doubts": ["Some of these results are doubtful; see the notes after them."], "coverages": {"about": "An energy of adding is the equation's, for each molecule that was added since the row before, and is negative where that is favourable. Heights are those of each molecule's top atom above the clean face's four highest heavy atoms. The hidden share and the widest opening (a circle's diameter) are of the molecules' van der Waals spheres, seen from straight above. The spacing is the mean distance to the nearest molecule's foot. Charges are Bader's, for each molecule's largest fragment. All but the energies are r²SCAN+rVV10's.", "in_order": [{"molecules": 0, "per_nm2": 0.0, "protons_on_the_face": {"O–H": 6}, "dipole_e_Å": 0.27, "levels_from_the_vacuum_eV": {"highest_filled": -8.36, "lowest_empty": -6.07}}, {"molecules": 1, "per_nm2": 0.7, "energy_of_adding_eV": {"r²SCAN+rVV10": -0.12, "rev-vdW-DF2": -0.09, "optB88-vdW": -0.16, "HSE06-D3(BJ)": -0.12, "ωB97M-V": -0.06}, "bonds_to_the_face": {"O–Mo": {"for_each_molecule": 2.0, "mean_Å": 2.21}}, "hydrogen_bonds": {"the face's O–H to its O": {"for_each_molecule": 1.0, "mean_Å": 1.46}}, "heights_Å": [2.6], "spacing_Å": 13.0, "hidden_share": 0.13, "widest_opening_Å": 10.0, "charge_e": -0.6, "protons_on_the_face": {"O–H": 5}, "dipole_e_Å": 0.6, "levels_from_the_vacuum_eV": {"highest_filled": -7.95, "lowest_empty": -5.62}}, {"molecules": 2, "per_nm2": 1.4, "bonds_to_the_face": {"O–Mo": {"for_each_molecule": 2.5, "mean_Å": 2.21}}, "heights_Å": [2.1, 2.8], "spacing_Å": 2.6, "hidden_share": 0.26, "widest_opening_Å": 8.2, "charge_e": -0.61, "protons_on_the_face": {"O–H": 4}, "dipole_e_Å": 1.04, "levels_from_the_vacuum_eV": {"highest_filled": -7.38, "lowest_empty": -5.19}}, {"molecules": 3, "per_nm2": 2.0, "bonds_to_the_face": {"O–Mo": {"for_each_molecule": 2.0, "mean_Å": 2.19}, "C–Mo": {"for_each_molecule": 0.7, "mean_Å": 2.56}}, "hydrogen_bonds": {"the face's O–H to its O": {"for_each_molecule": 0.3, "mean_Å": 1.4}}, "heights_Å": [0.2, 2.3, 2.4], "spacing_Å": 4.9, "hidden_share": 0.39, "widest_opening_Å": 6.3, "charge_e": -0.54, "protons_on_the_face": {"O–H": 3}, "dipole_e_Å": 1.03, "levels_from_the_vacuum_eV": {"highest_filled": -7.45, "lowest_empty": -5.08}}, {"molecules": 4, "per_nm2": 2.7, "bonds_to_the_face": {"O–Mo": {"for_each_molecule": 2.2, "mean_Å": 2.21}, "C–Mo": {"for_each_molecule": 0.8, "mean_Å": 2.56}}, "heights_Å": [0.5, 1.0, 2.3, 2.8], "spacing_Å": 3.5, "hidden_share": 0.48, "widest_opening_Å": 5.9, "charge_e": -0.56, "protons_on_the_face": {"O–H": 2}, "dipole_e_Å": 1.29, "levels_from_the_vacuum_eV": {"highest_filled": -7.07, "lowest_empty": -4.72}}, {"molecules": 5, "per_nm2": 3.4, "bonds_to_the_face": {"C–Mo": {"for_each_molecule": 0.2, "mean_Å": 2.53}, "O–Mo": {"for_each_molecule": 2.2, "mean_Å": 2.17}}, "heights_Å": [-0.1, 0.4, 1.0, 1.8, 3.0], "spacing_Å": 3.0, "hidden_share": 0.6, "widest_opening_Å": 3.4, "charge_e": -0.57, "protons_on_the_face": {"O–H": 1}, "dipole_e_Å": 1.23, "levels_from_the_vacuum_eV": {"highest_filled": -7.28, "lowest_empty": -4.73}}, {"molecules": 6, "per_nm2": 4.1, "is": "the full layer", "bonds_to_the_face": {"C–Mo": {"for_each_molecule": 0.3, "mean_Å": 2.57}, "O–Mo": {"for_each_molecule": 2.0, "mean_Å": 2.15}}, "heights_Å": [-0.1, 0.7, 1.0, 1.8, 3.1, 3.3], "spacing_Å": 2.5, "hidden_share": 0.68, "widest_opening_Å": 3.6, "charge_e": -0.56, "dipole_e_Å": 1.64, "levels_from_the_vacuum_eV": {"highest_filled": -6.74, "lowest_empty": -4.22}}]}, "full_layer": {"criterion": "By our own criterion the layer is full once further molecules would each gain over 0.6 eV less than the first, on average. That is, roughly and within bounds of our own, how much more weakly a molecule could bind and still be taken up and stay at 200 °C.", "molecules": 6, "per_nm2": 4.1, "beyond": "The search saw no open site left of the sort that this form needs.", "count_by_each_method_among_the_listed_coverages": {"r²SCAN+rVV10": 6, "rev-vdW-DF2": 5, "optB88-vdW": 5, "HSE06-D3(BJ)": 5, "ωB97M-V": 6}}, "values": [{"quantity": "the energy of adding the first molecule", "eV": {"r²SCAN+rVV10": -0.12, "rev-vdW-DF2": -0.09, "optB88-vdW": -0.16, "HSE06-D3(BJ)": -0.12, "ωB97M-V": -0.06}, "agreement": "The slab's 5 methods with dispersion agree on the sign, and span 0.10 eV, or 83% of r²SCAN+rVV10's value."}, {"quantity": "the mean energy of adding a molecule, up to the full layer", "eV": {"r²SCAN+rVV10": 0.13, "rev-vdW-DF2": 0.2, "optB88-vdW": 0.09, "HSE06-D3(BJ)": 0.26, "ωB97M-V": 0.15}, "agreement": "The slab's 5 methods with dispersion agree on the sign, and span 0.17 eV, or 131% of r²SCAN+rVV10's value."}], "notes": ["HSE06-D3(BJ)'s values are less sure, since the program warned of the clean slab, the cell with 1 molecule, the cell with 2 molecules, the cell with 3 molecules, the cell with 4 molecules, the cell with 5 molecules, the cell with 6 molecules and the layer with a hole (dispersion reference change)."], "structure": {"about": "The full layer as r²SCAN+rVV10 relaxed it, in Å, without the hydrogens on carbon. The vacuum lies along +z.", "cell_in_the_plane": [[13.0, 0.0], [-6.5, 11.26]], "molecules": ["C 13.04 5.07 17.55; C 11.72 4.48 17.25; O 11.28 3.50 17.98; O 10.95 4.88 16.34", "C 4.03 11.80 19.93; C 4.69 11.30 18.70; O 5.63 10.45 18.72; O 4.37 11.74 17.55", "C 3.41 7.20 16.67; C 4.49 8.12 16.20; O 4.47 9.31 16.68; O 5.39 7.67 15.45", "C 7.29 6.86 18.45; C 8.61 6.40 17.94; O 9.21 5.45 18.43; O 9.04 7.02 16.85", "C -4.40 9.82 20.36; C -3.89 10.04 18.97; O -4.00 11.26 18.55; O -3.42 9.10 18.32", "C -0.40 10.61 17.78; C -1.58 10.99 16.98; O -2.18 10.15 16.20; O -2.08 12.13 17.10"], "atoms_of_the_face_that_they_are_bonded_to": "Mo 9.41 3.41 17.08; Mo -2.56 8.21 16.30; Mo -4.19 12.44 16.91; Mo 7.08 8.41 14.36; Mo 5.93 10.71 16.50"}, "notes_on_the_results": {"doubts": ["At 200 °C, with the inhibitor at 100 Pa and what it gives off at 0.1 Pa, this layer's free energy is about 0.5 eV a cell above that of a layer of 2 molecules, by r²SCAN+rVV10 and a lone molecule's thermal terms. So it would fill only with more of the inhibitor, or less of that gas.", "D3's coefficients for Mo switch near these structures, by a step of about 0.17 eV for each such atom, so HSE06-D3(BJ)'s values are less sure."]}, "run_times": ["search for a layer's packing with the learned potential PET-MAD and D3(BJ), 7 runs (112 to 154 atoms): 4 to 574 s each on 32 vCPUs (AMD EPYC, Intel Xeon).", "r²SCAN+rVV10 relaxation, with the learned potential PET-MAD choosing the steps, 11 runs (105 to 135 atoms): 28 to 1,051 s each on 16 vCPUs (AMD EPYC, Intel Xeon).", "r²SCAN+rVV10 single point, with a search for lower electronic states, 9 runs (105 to 135 atoms): 159 to 789 s each on 16 vCPUs (AMD EPYC, Intel Xeon).", "anneals by molecular dynamics, and relaxations with a learned potential, and not DFT, 6 runs (110 to 135 atoms): 89 to 195 s each on one shared H100.", "r²SCAN+rVV10 start of a relaxation, with the learned potential PET-MAD choosing the steps, 30 runs (110 to 135 atoms): 103 to 495 s each on 16 vCPUs (AMD EPYC, Intel Xeon).", "r²SCAN+rVV10 relaxation of a molecule in the DFT code, with the learned potential PET-MAD choosing the steps, 2 runs (3 to 8 atoms): 28 to 31 s each on 8 vCPUs (AMD EPYC, Intel Xeon).", "r²SCAN+rVV10 single point of a molecule in the DFT code, with a search for lower electronic states, 2 runs (3 to 8 atoms): 17 to 28 s each on 8 vCPUs (AMD EPYC).", "search for a layer's weakest molecule with the learned potential PET-MAD and D3(BJ) (147 atoms): 178 s on 16 vCPUs (AMD EPYC).", "rev-vdW-DF2 single point, with a search for lower electronic states, 7 runs (105 to 135 atoms): 51 to 150 s each on 16 vCPUs (AMD EPYC, Intel Xeon).", "optB88-vdW single point, with a search for lower electronic states, 7 runs (105 to 135 atoms): 71 to 179 s each on 16 vCPUs (AMD EPYC, Intel Xeon).", "HSE06-D3(BJ) single point, with a search for lower electronic states (105 atoms): 25 s on one H200.", "ωB97M-V single point, with a search for lower electronic states (105 atoms): 53 s on one H200.", "HSE06-D3(BJ) single point, with a search for lower electronic states, 6 runs (110 to 135 atoms): 396 to 2,720 s each on 16 vCPUs (AMD EPYC, Intel Xeon).", "ωB97M-V single point, with a search for lower electronic states, 6 runs (110 to 135 atoms): 2,254 to 5,824 s each on 16 vCPUs (AMD EPYC, Intel Xeon).", "rev-vdW-DF2 single point of a molecule in the DFT code, with a search for lower electronic states, 2 runs (3 to 8 atoms): 15 to 18 s each on 8 vCPUs (AMD EPYC, Intel Xeon).", "optB88-vdW single point of a molecule in the DFT code, with a search for lower electronic states, 2 runs (3 to 8 atoms): 16 to 17 s each on 8 vCPUs (AMD EPYC, Intel Xeon).", "HSE06-D3(BJ) single point of a molecule in the DFT code, with a search for lower electronic states, 2 runs (3 to 8 atoms): 17 to 19 s each on 8 vCPUs (AMD EPYC, Intel Xeon).", "ωB97M-V single point of a molecule in the DFT code, with a search for lower electronic states, 2 runs (3 to 8 atoms): 52 to 56 s each on 8 vCPUs (AMD EPYC, Intel Xeon)."]}